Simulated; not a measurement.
{"formula": "Li4Pd2TlGe", "space_group": "P-4m2", "property": "optical response and colour of a metal", "method": {"name": "r²SCAN", "program": "dft", "known_error": "In our tests on 21 metals, its reflectance near 633 nm missed the measured one by 4 percentage points in the median, but by 19 to 28 in copper, TiN and AuAl₂, and in an earlier test by 38 in VN."}, "notes": ["The spectrum is that of independent particles, without local fields or spin–orbit coupling. The free electrons' damping isn't calculated, but taken as 0.1 eV. The transitions between bands are smeared by 0.1 eV, and their lifetimes, which would smooth peaks and dips, are left out.", "A reflectance is a flat surface's at normal incidence, and the colour is that of its mirror reflection in daylight. They and ε are means over polarisations. The film is free-standing and has that mean ε, and the sunlight is AM1.5G. The sphere is far smaller than the wavelength, and a value for a range is a mean over photon energy.", "The lowest plasmon is taken as the first energy at which ε₁ rises through zero with an ε₂ under 2, or under 5 if that zero is sharp. The strongest peak of energy loss can lie far higher. Over 8 eV ε₁ often grazes zero, so the plasmon can be many eV wide, and another zero could have counted. Its energy hasn't been tested against measurement."], "values": {"unscreened_plasma_energy_of_free_electrons_eV": 6.11, "least_unscreened_plasma_energy_over_polarisations_eV": 5.62, "polarisation_of_plasmon_and_onset": "across c", "lowest_plasmon_eV": 11.85, "interband_onset_eV": null, "reflectance_percent": {"450 nm": 42, "550 nm": 78, "633 nm": 86, "650 nm": 87}, "permittivity_at_633_nm": {"ε1": -12, "ε2": 3.8}, "interband_ε2": {"0.5 eV": 92, "0.75 eV": 49, "1 eV": 22, "1.25 eV": 13, "1.5 eV": 7.3, "2 eV": 3.2, "3 eV": 4.3, "5 eV": 6.2}, "plasmonic_quality_−ε1/ε2_at_633_nm": 3.2, "colour_CIELAB": {"L*": 90, "a*": -4, "b*": 28, "C*": 28}, "sunlight_absorbed_by_an_opaque_piece_percent": 21, "daylight_through_a_10_nm_film_percent": 60, "width_of_hyperbolic_range_eV": 0.0, "absorption_of_a_small_sphere_in_water_um2_per_um3": {"400 to 700 nm": 46, "700 to 1350 nm": 2.0}, "mean_interband_ε2_from_800_to_2500_nm": 33}, "structure": {"cell": {"a": 4.331, "c": 6.437}, "sites": [["Li", "1a", 0, 0, 0], ["Li", "1c", 0.5, 0.5, 0.5], ["Li", "2g", 0, 0.5, 0.2712], ["Pd", "2g", 0, 0.5, 0.7163], ["Tl", "1b", 0.5, 0.5, 0], ["Ge", "1d", 0, 0, 0.5]], "relaxed_in": "r²SCAN", "starting_structure": "a calculated one from the Open Quantum Materials Database"}, "ground_state": {"method": "r²SCAN", "program": "dft", "energy_above_hull_meV_per_atom": 0, "magnetic_order": "none"}, "notes_on_the_results": {"notes": ["The free electrons' plasma energy is 6.11 eV (6.3 across c and 5.6 along c). The plasmon is given for light polarised across c, where the crystal conducts best. That polarisation's ε₁ first rises through zero at 3.54 eV, but with an ε₂ of 3.6 that is too damped to count as a plasmon. With such a loss a zero counts only if its width is under a fifth of its energy, and this one's width is 1.56 eV. The lowest zero that is sharp, or has little loss, is the plasmon at 11.85 eV.", "Up to 8 eV, the mean ε₂ of the transitions between bands has local peaks of 4.3 at 3.0 eV and 7.2 at 4.5 eV. For light polarised across c, the ε₂ of the transitions between bands is already over 1 at 0.3 eV, the lowest energy that is looked at, so no onset is given. A clear window, in which it stays under 1 just above the plasmon, is looked for only where the plasmon lies under 5 eV.", "Between 0.5 and 5 eV, a small sphere of it in water absorbs with its most prominent peak at 2.57 eV, where its cross-section for each volume is 92 μm² per μm³ and ε is −3.3 + 2.9i for the polarisation that absorbs most. The sphere's plasmon needs ε₁ near −3.5 and a small ε₂.", "From 4.01 eV to 4.63 eV, ε₁ is negative for one polarisation and positive for another, and that is the widest of several such stretches. But to count as hyperbolic it has to be larger in size than ε₂ in both, and no such range is 0.05 eV wide. Within that stretch it comes nearest at 4.16 eV, where ε is 2.9 + 6.1i across c and −0.81 + 6.7i along c."]}, "run_times": {"this_property": ["r²SCAN single point with independent-particle optics (8 atoms, 490 k-points, 245-point k-mesh for the optics, 88 bands, k·p interpolation between the k-points): 26 s on 4 vCPUs (AMD EPYC)."]}}